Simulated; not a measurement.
{"formula": "C14H32N2O8P2", "space_group": "P-1", "property": "electric field gradients and quadrupole couplings", "method": {"name": "r²SCAN+rVV10", "program": "dft", "known_error": "In our tests on 74 crystals, 83 quadrupole couplings of various elements lay typically 10% from the measured ones, and within 25% four times in five, though small ones can be far off."}, "notes": ["The gradients are for atoms at rest. Vzz is the tensor's principal value of largest size. A coupling is the size of eQVzz/h, for the isotope's tabulated quadrupole moment Q (Stone, IAEA, INDC(NDS)-0833, 2021). A site's number counts its element's sites in the structure's order.", "Our tests had no ²H, and no ¹⁴N in a molecule. Where water or a CH₃, NH₃ or NH₄ group turns, a measured coupling is an average, and can be far smaller.", "The remaining notes are on the crystal's structure and ground state.", "In a crystal of molecules, the gap in r²SCAN+rVV10 was typically 35 to 45% narrower than by G₀W₀ in our tests."], "caution": "Some of these results are doubtful; see the notes after them.", "values": {"sites": {"C1": {"Vzz_1e21_V_per_m2": 3.93, "asymmetry": 0.18}, "C2": {"Vzz_1e21_V_per_m2": 3.87, "asymmetry": 0.14}, "C3": {"Vzz_1e21_V_per_m2": 3.86, "asymmetry": 0.13}, "C4": {"Vzz_1e21_V_per_m2": 3.49, "asymmetry": 0.09}, "C5": {"Vzz_1e21_V_per_m2": 3.98, "asymmetry": 0.16}, "C6": {"Vzz_1e21_V_per_m2": 3.7, "asymmetry": 0.2}, "C7": {"Vzz_1e21_V_per_m2": 3.5, "asymmetry": 0.17}, "H1": {"Vzz_1e21_V_per_m2": 2.63, "asymmetry": 0.08, "isotope": "2H", "quadrupole_coupling_size_MHz": 0.182, "highest_NQR_line_MHz": 0.14}, "H2": {"Vzz_1e21_V_per_m2": 2.58, "asymmetry": 0.07, "isotope": "2H", "quadrupole_coupling_size_MHz": 0.179, "highest_NQR_line_MHz": 0.137}, "H3": {"Vzz_1e21_V_per_m2": 2.59, "asymmetry": 0.08, "isotope": "2H", "quadrupole_coupling_size_MHz": 0.179, "highest_NQR_line_MHz": 0.138}, "H4": {"Vzz_1e21_V_per_m2": 2.62, "asymmetry": 0.06, "isotope": "2H", "quadrupole_coupling_size_MHz": 0.181, "highest_NQR_line_MHz": 0.138}, "H5": {"Vzz_1e21_V_per_m2": 2.56, "asymmetry": 0.08, "isotope": "2H", "quadrupole_coupling_size_MHz": 0.177, "highest_NQR_line_MHz": 0.136}, "H6": {"Vzz_1e21_V_per_m2": 2.54, "asymmetry": 0.08, "isotope": "2H", "quadrupole_coupling_size_MHz": 0.175, "highest_NQR_line_MHz": 0.135}, "H7": {"Vzz_1e21_V_per_m2": 2.62, "asymmetry": 0.07, "isotope": "2H", "quadrupole_coupling_size_MHz": 0.181, "highest_NQR_line_MHz": 0.139}, "H8": {"Vzz_1e21_V_per_m2": 2.59, "asymmetry": 0.07, "isotope": "2H", "quadrupole_coupling_size_MHz": 0.179, "highest_NQR_line_MHz": 0.137}, "H9": {"Vzz_1e21_V_per_m2": 1.7, "asymmetry": 0.09, "isotope": "2H", "quadrupole_coupling_size_MHz": 0.118, "highest_NQR_line_MHz": 0.091}, "H10": {"Vzz_1e21_V_per_m2": 2.58, "asymmetry": 0.08, "isotope": "2H", "quadrupole_coupling_size_MHz": 0.178, "highest_NQR_line_MHz": 0.137}, "H11": {"Vzz_1e21_V_per_m2": 2.59, "asymmetry": 0.06, "isotope": "2H", "quadrupole_coupling_size_MHz": 0.179, "highest_NQR_line_MHz": 0.137}, "H12": {"Vzz_1e21_V_per_m2": 1.58, "asymmetry": 0.12, "isotope": "2H", "quadrupole_coupling_size_MHz": 0.109, "highest_NQR_line_MHz": 0.085}, "H13": {"Vzz_1e21_V_per_m2": 3.19, "asymmetry": 0.15, "isotope": "2H", "quadrupole_coupling_size_MHz": 0.22, "highest_NQR_line_MHz": 0.173}, "H14": {"Vzz_1e21_V_per_m2": 3.32, "asymmetry": 0.17, "isotope": "2H", "quadrupole_coupling_size_MHz": 0.23, "highest_NQR_line_MHz": 0.182}, "H15": {"Vzz_1e21_V_per_m2": 2.56, "asymmetry": 0.08, "isotope": "2H", "quadrupole_coupling_size_MHz": 0.177, "highest_NQR_line_MHz": 0.136}, "H16": {"Vzz_1e21_V_per_m2": 2.56, "asymmetry": 0.08, "isotope": "2H", "quadrupole_coupling_size_MHz": 0.177, "highest_NQR_line_MHz": 0.136}, "P": {"Vzz_1e21_V_per_m2": -10.8, "asymmetry": 0.3}, "O1": {"Vzz_1e21_V_per_m2": -19.0, "asymmetry": 0.85, "isotope": "17O", "quadrupole_coupling_size_MHz": 11.8, "highest_NQR_line_MHz": 3.19}, "O2": {"Vzz_1e21_V_per_m2": -19.2, "asymmetry": 0.8, "isotope": "17O", "quadrupole_coupling_size_MHz": 11.9, "highest_NQR_line_MHz": 3.24}, "O3": {"Vzz_1e21_V_per_m2": -13.1, "asymmetry": 0.43, "isotope": "17O", "quadrupole_coupling_size_MHz": 8.12, "highest_NQR_line_MHz": 2.36}, "O4": {"Vzz_1e21_V_per_m2": -19.1, "asymmetry": 0.86, "isotope": "17O", "quadrupole_coupling_size_MHz": 11.8, "highest_NQR_line_MHz": 3.2}, "N": {"Vzz_1e21_V_per_m2": -6.23, "asymmetry": 0.29, "Vzz_axis": "at 86° to the line to its nearest atom, an H", "isotope": "14N", "quadrupole_coupling_size_MHz": 3.08, "highest_NQR_line_MHz": 2.53}}}, "structure": {"cell": {"a": 8.284, "b": 8.538, "c": 8.462, "alpha": 106.85, "beta": 114.37, "gamma": 96.17}, "sites": [["C", "2i", -0.0039, 0.3701, 0.2459], ["C", "2i", 0.0421, 0.5495, 0.2586], ["C", "2i", 0.0967, 0.1878, 0.409], ["C", "2i", 0.2474, 0.1842, 0.5837], ["C", "2i", 0.2638, 0.7604, 0.2778], ["C", "2i", 0.4381, 0.795, 0.2644], ["C", "2i", 0.4974, 0.7473, 0.7647], ["H", "2i", -0.0058, 0.2814, 0.1213], ["H", "2i", 0.0371, 0.8465, 0.5953], ["H", "2i", 0.0722, 0.4326, 0.8552], ["H", "2i", 0.0618, 0.636, 0.3931], ["H", "2i", 0.095, 0.0968, 0.2857], ["H", "2i", 0.1404, 0.6614, 0.7634], ["H", "2i", 0.1571, 0.7958, 0.1747], ["H", "2i", 0.2149, 0.0622, 0.5978], ["H", "2i", 0.2043, 0.2245, 0.965], ["H", "2i", 0.2597, 0.2853, 0.707], ["H", "2i", 0.2866, 0.8366, 0.4177], ["H", "2i", 0.3336, 0.0285, 0.9263], ["H", "2i", 0.3669, 0.5059, 0.5791], ["H", "2i", 0.4002, 0.4619, 0.2777], ["H", "2i", 0.4268, 0.6991, 0.1379], ["H", "2i", 0.4632, 0.9199, 0.2546], ["P", "2i", 0.2714, 0.1102, 0.0536], ["O", "2i", 0.1299, 0.3542, 0.4083], ["O", "2i", 0.2056, 0.585, 0.2431], ["O", "2i", 0.3661, 0.8101, 0.7154], ["O", "2i", 0.4141, 0.208, 0.5741], ["N", "2i", 0.487, 0.5837, 0.6902]], "relaxed_in": "r²SCAN+rVV10", "starting_structure": "a measured one from the Crystallography Open Database"}, "ground_state": {"method": "r²SCAN+rVV10", "program": "dft", "energy_above_hull_meV_per_atom": 304, "magnetic_order": "none"}, "notes_on_the_results": {"notes": ["By Löwdin's projections, N's p orbital along the axis of Vzz holds 1.62 electrons, and the two across it 1.30 each on average. These counts move charge from anions to cations, so they compare only between sites with like neighbours, and to about 0.03 electron. In our tests such counts followed large changes of a gradient, but not always those of about 10%.", "Where the asymmetry is near 1, Vzz's sign and axis say little.", "The remaining notes are on the crystal's structure and ground state.", "Its volume ends 6% smaller than in the measured structure from which it began. The calculation leaves out thermal and zero-point expansion."]}, "run_times": {"this_property": ["r²SCAN+rVV10 single point with electric field gradients (58 atoms, 96 k-points): 22 s on 16 vCPUs (AMD EPYC).", "r²SCAN+rVV10 single point (58 atoms, 96 k-points): 35 s on 16 vCPUs (AMD EPYC).", "Together these used 15 vCPU-minutes."]}}